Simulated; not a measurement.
{"formula": "LaPd4In3", "space_group": "R-3m", "property": "optical response and colour of a metal", "method": {"name": "r²SCAN", "program": "dft", "known_error": "In our tests on 21 metals, its reflectance near 633 nm missed the measured one by 4 percentage points in the median, but by 19 to 28 in copper, TiN and AuAl₂, and in an earlier test by 38 in VN."}, "notes": ["The spectrum is that of independent particles, without local fields or spin–orbit coupling. The free electrons' damping isn't calculated, but taken as 0.1 eV. The transitions between bands are smeared by 0.1 eV, and their lifetimes, which would smooth peaks and dips, are left out.", "A reflectance is a flat surface's at normal incidence, and the colour is that of its mirror reflection in daylight. They and ε are means over polarisations. The film is free-standing and has that mean ε, and the sunlight is AM1.5G. The sphere is far smaller than the wavelength, and a value for a range is a mean over photon energy.", "r²SCAN misplaces the f levels of La, so the transitions from or to them are unreliable.", "The lowest plasmon is taken as the first energy at which ε₁ rises through zero with an ε₂ under 2, or under 5 if that zero is sharp. The strongest peak of energy loss can lie far higher. Over 8 eV ε₁ often grazes zero, so the plasmon can be many eV wide, and another zero could have counted. Its energy hasn't been tested against measurement."], "structure": {"cell": {"a": 4.564, "c": 26.839}, "sites": [["La", "3a", 0, 0, 0], ["Pd", "6c", 0, 0, 0.1332], ["Pd", "6c", 0, 0, 0.3995], ["In", "3b", 0, 0, 0.5], ["In", "6c", 0, 0, 0.2426]], "relaxed_in": "r²SCAN", "starting_structure": "a calculated one from the Alexandria database"}, "values": {"unscreened_plasma_energy_of_free_electrons_eV": 5.39, "least_unscreened_plasma_energy_over_polarisations_eV": 3.92, "polarisation_of_plasmon_and_onset": "across c", "lowest_plasmon_eV": 11.55, "interband_onset_eV": null, "reflectance_percent": {"450 nm": 39, "550 nm": 51, "633 nm": 68, "650 nm": 69}, "permittivity_at_633_nm": {"ε1": -9.1, "ε2": 7.6}, "interband_ε2": {"0.5 eV": 64, "0.75 eV": 44, "1 eV": 39, "1.25 eV": 22, "1.5 eV": 13, "2 eV": 6.8, "3 eV": 8.5, "5 eV": 5.4}, "plasmonic_quality_−ε1/ε2_at_633_nm": 1.2, "colour_CIELAB": {"L*": 78, "a*": 8, "b*": 15, "C*": 17}, "sunlight_absorbed_by_an_opaque_piece_percent": 32, "daylight_through_a_10_nm_film_percent": 49, "width_of_hyperbolic_range_eV": 0.0, "absorption_of_a_small_sphere_in_water_um2_per_um3": {"400 to 700 nm": 29, "700 to 1350 nm": 4.0}, "mean_interband_ε2_from_800_to_2500_nm": 33}, "ground_state": {"method": "r²SCAN", "program": "dft", "energy_above_hull_meV_per_atom": 64, "magnetic_order": "none"}, "notes_on_the_results": {"notes": ["The free electrons' plasma energy is 5.39 eV (6.0 across c and 3.9 along c). The plasmon is given for light polarised across c, where the crystal conducts best. That polarisation's ε₁ first rises through zero at 2.51 eV, but with an ε₂ of 6.7 that is too damped to count as a plasmon. The lowest zero that is sharp, or has little loss, is the plasmon at 11.55 eV.", "Up to 8 eV, the mean ε₂ of the transitions between bands has local peaks of 9.5 at 3.3 eV and 5.8 at 7.0 eV. For light polarised across c, the ε₂ of the transitions between bands is already over 1 at 0.3 eV, the lowest energy that is looked at, so no onset is given. A clear window, in which it stays under 1 just above the plasmon, is looked for only where the plasmon lies under 5 eV.", "At 633 nm, by axis, ε is −6.8 + 6.8i across c and −14 + 9.2i along c. Depending on the polarisation, it reflects 63% across c and 76% along c, a contrast of 13 points.", "The absorption of a small sphere of it in water has no strong, clear peak between 0.5 and 5 eV, but rises to 72 μm² per μm³ by 5 eV. The sphere's plasmon needs ε₁ near −3.5 and a small ε₂.", "From 4.38 eV to 5.71 eV, ε₁ is negative for one polarisation and positive for another, and that is the widest of several such stretches. But to count as hyperbolic it has to be larger in size than ε₂ in both, and no such range is 0.05 eV wide. Within that stretch it comes nearest at 4.84 eV, where ε is −1.0 + 5.6i across c and 1.1 + 5.5i along c."]}, "run_times": {"this_property": ["r²SCAN single point with independent-particle optics (8 atoms, 400 k-points, 142 bands, k·p interpolation between the k-points): 2.8 min on 4 vCPUs (Intel Xeon)."]}}